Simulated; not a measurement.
{"formula": "Co2FeGe", "space_group": "Fm-3m", "property": "dilute substitutional solute", "of": {"solute": "In"}, "method": {"name": "r²SCAN supercell, relaxed in a fixed cell and corrected for its strain", "program": "dft", "known_error": "In pure non-magnetic metals, plain r²SCAN missed 22 measured heats of solution by 0.13 eV on average and up to 0.5, 32 changes of volume by 0.6 Å³ and up to 3.8, with transition metals' the worst, and 18 bindings with a vacancy by 0.07 eV and up to 0.2, and all three heats at saturation were 0.3 to 0.7 eV too high; no compound was checked; no magnet was checked in this functional."}, "notes": ["One atom of In took the place of one of Ge or Fe or Co in a ferromagnetic supercell of 64 atoms that repeats every 9.9 Å, and the atoms were relaxed in the fixed cell. Each of three unlike sites was calculated.", "The remaining notes are on the crystal's structure and ground state.", "r²SCAN can give a metal moments that are too large, or that the real one lacks, and can choose the wrong order."], "structure": {"cell": {"a": 5.703}, "sites": [["Co", "8c", 0.25, 0.25, 0.25], ["Fe", "4a", 0, 0, 0], ["Ge", "4b", 0.5, 0.5, 0.5]], "relaxed_in": "r²SCAN", "starting_structure": "a calculated one from the Materials Project"}, "values": {"replaces": "Ge", "heat_of_solution_from_its_element_eV": 0.48, "chemical_potential_of_the_replaced_atom_for_that_heat_from_its_element_eV": -0.39, "heat_of_solution_at_saturation_eV": 0.51, "change_of_volume_Å3_per_solute_atom": 5.4}, "ground_state": {"method": "r²SCAN", "program": "dft", "energy_above_hull_meV_per_atom": 0, "magnetic_order": "ferromagnetic"}, "notes_on_the_results": {"notes": ["Its heat of solution on Ge is 0.48 eV, counted from tetragonal In (space group I4/mmm). That is for the growth of the host that favours the solute most, with a chemical potential, counted from the element at 0 K, of −0.39 eV for Ge, in equilibrium with elemental Co and solid Fe₂Co₃Ge from Alexandria. The heat would be 1.23 eV on Fe and 3.35 eV on Co, in the growth that favours each. So those differences needn't be site preferences. The In prefers the site of Ge to that of Fe by 0.94 eV where the host is grown poorest in Ge, the site of Ge to that of Fe by 0.57 eV where it is poorest in Fe, and the site of Ge to that of Fe by 0.87 eV where it is poorest in Co. At saturation the heat on Ge is 0.51 eV, with chemical potentials, counted from the elements at 0 K, of −0.02 eV for In and −0.38 eV for Ge, in equilibrium with elemental Co, solid Fe₃Co₄ from Alexandria and solid CoIn₃ from the Materials Project. That heat depends on how stable solid Fe₃Co₄ really is, for which only a predicted structure was used. The higher the heat at saturation, the less dissolves.", "With the In on Ge, relaxing moves the nearest atoms: 8 Co by 0.08 Å outwards; 6 Fe by 0.01 Å outwards. The In stays on the site, and as nearest neighbours has 8 Co at 2.55 Å and 6 Fe at 2.86 Å. By the cell's stress and the host's bulk modulus, each atom of In would swell the crystal by 5.4 Å³, or 47% of a mean atom's volume. For the fixed cell's strain, 0.02 eV has been taken off its energy there. The In has next to no moment. It changes the crystal's net moment by −1.00 μB.", "On Fe the In would change the volume by +6.9 Å³, and has 8 Co at 2.55 Å and 6 Ge at 2.89 Å. On Co it would change the volume by +14.6 Å³, and has 4 Fe at 2.56 Å, 4 Ge at 2.64 Å and 6 Co at 2.84 Å.", "No site between the atoms was calculated. Each cell was relaxed again after the In had been pushed 0.3 Å off its place, so that no symmetry could hold it. That gained no more than 0.02 eV. A lower form may still have been missed. Zero-point motion and the entropy of vibrations are left out."]}, "run_times": {"this_property": ["Choice of a supercell: 4 s on 16 vCPUs (AMD EPYC).", "r²SCAN single point (4 atoms, 3,456 k-points, spin-polarised): 11 s on 4 vCPUs (AMD EPYC).", "r²SCAN single point, 2 runs (4 atoms, 3,456 k-points, spin-polarised): 10 s each on 4 vCPUs (AMD EPYC).", "r²SCAN single point, 3 runs (64 atoms, 6×6×6 k-mesh, spin-polarised): 70 s to 2.5 min each on 16 vCPUs (AMD EPYC), summing to 4.9 min.", "r²SCAN relaxation in a fixed cell, 9 runs (64 atoms, 3×3×3 k-mesh, spin-polarised): from 32 s (4 steps) to 4.2 min (5 steps) on 16 vCPUs (AMD EPYC), summing to 16 min.", "Together these used 5.7 vCPU-hours.", "Its runs, timed or not, include those on the perfect crystal, but not any shared ones behind its elements' energies and its competing phases."]}}